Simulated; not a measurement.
{"series": "SiBr3*, on the clean faces of conductors", "what_changes": "the face", "about": "These values are gathered from the members' own records, and the series may have further members that aren't given here. A pair of members is compared in the methods that have both. The methods disagree on it if two put it in opposite orders, each by more than any stated margin, and it's otherwise too close to tell if one is within that margin. Signs are counted likewise. A percentage is null where the mean size is within the margin. Agreement between methods doesn't show that they're right.", "quantities": [{"quantity": "the energy of 3 HBr(g) + SiH4(g) → SiBr3* + 3.5 H2(g), in eV", "methods_and_checks": ["Plane-wave PAW DFT. rev-vdW-DF2 made the structures and vibrations, from starts that learned potentials proposed, and r²SCAN+rVV10, optB88-vdW and RPBE are single points on those structures. optB88-vdW is close kin to rev-vdW-DF2, so their agreement shows little, and RPBE has no dispersion, so it binds large fragments too weakly. A star marks what is adsorbed. Each fragment is alone in its cell on a clean face, where a film that grows is crowded and rough. Energies are electronic, with no zero-point energy unless they say so. Against 9 binding energies of H, O and small molecules on Ru, Rh and Ir, derived from measurements, the mean absolute error was 0.33 eV (29% of the mean size) in rev-vdW-DF2, 0.49 (43%) in r²SCAN+rVV10, 0.33 (29%) in optB88-vdW and 0.29 (25%) in RPBE. In rev-vdW-DF2, all of them were too strong. RPBE's error is mostly that of NH₃ and two alkanes, which it binds too weakly or not at all. In rev-vdW-DF2, 7 differences between them of over 0.2 eV (0.61 on average) were 25% off, and 100% had the right sign. So rev-vdW-DF2 missed our pass mark (0.2 eV and 25%, with differences under 50% off and 85% right in sign). Trends between faces are barely tested. No measured case had a halogen, a precursor or a large ligand, or was on Mo or a compound."], "members": [{"member": "C49-TiSi₂(021)", "note": "In DFT 2 of its 5 starts didn't stay whole, and the lowest of those became SiBr2* + Br*, so this minimum may be a high and short-lived one, whose energy is no guide to how strongly the face binds it.", "rev-vdW-DF2": -3.24, "r²SCAN+rVV10": -3.39, "optB88-vdW": -3.37, "RPBE": -2.07}, {"member": "C54-TiSi₂(111)", "rev-vdW-DF2": -3.37, "r²SCAN+rVV10": -3.36, "optB88-vdW": -3.46, "RPBE": -2.14}, {"member": "C54-TiSi₂(131)", "note": "In DFT 1 of its 5 starts didn't stay whole, and the lowest of those became SiBr* + 2 Br*, so this minimum may be a high and short-lived one, whose energy is no guide to how strongly the face binds it.", "rev-vdW-DF2": -4.73, "r²SCAN+rVV10": -4.74, "optB88-vdW": -4.8, "RPBE": -3.31}, {"member": "HfSi(210)", "rev-vdW-DF2": -4.52, "r²SCAN+rVV10": -4.55, "optB88-vdW": -4.64, "RPBE": -3.15}, {"member": "Mo(110)", "note": "In DFT 3 of its 5 starts didn't stay whole, and the lowest of those became 3 Br* + Si*, so this minimum may be a high and short-lived one, whose energy is no guide to how strongly the face binds it.", "rev-vdW-DF2": -3.97, "r²SCAN+rVV10": -4.0, "optB88-vdW": -4.06, "RPBE": -2.27}, {"member": "Mo(111)", "rev-vdW-DF2": -5.32, "r²SCAN+rVV10": -5.67, "optB88-vdW": -5.41, "RPBE": -4.02}, {"member": "Mo(321)", "note": "In DFT 1 of its 5 starts didn't stay whole, and the lowest of those became SiBr* + 2 Br*, so this minimum may be a high and short-lived one, whose energy is no guide to how strongly the face binds it.", "rev-vdW-DF2": -4.25, "r²SCAN+rVV10": -4.36, "optB88-vdW": -4.37, "RPBE": -2.72}, {"member": "Mo₅Si₃(110)", "rev-vdW-DF2": -3.68, "r²SCAN+rVV10": -3.56, "optB88-vdW": -3.72, "RPBE": -1.85}, {"member": "NbSi₂(10-12)", "note": "In DFT 3 of its 5 starts didn't stay whole, and the lowest of those became SiBr2* + Br*, so this minimum may be a high and short-lived one, whose energy is no guide to how strongly the face binds it.", "rev-vdW-DF2": -3.48, "r²SCAN+rVV10": -3.46, "optB88-vdW": -3.53, "RPBE": -2.2}, {"member": "ScSi(010)", "rev-vdW-DF2": -4.96, "r²SCAN+rVV10": -5.0, "optB88-vdW": -5.15, "RPBE": -3.77}, {"member": "TaSi₂(10-12)", "rev-vdW-DF2": -3.45, "r²SCAN+rVV10": -3.45, "optB88-vdW": -3.5, "RPBE": -2.17}, {"member": "TiSi(210)", "note": "In DFT 2 of its 4 starts didn't stay whole, and the lowest of those became SiBr2* + Br*, so this minimum may be a high and short-lived one, whose energy is no guide to how strongly the face binds it.", "rev-vdW-DF2": -4.25, "r²SCAN+rVV10": -4.21, "optB88-vdW": -4.33, "RPBE": -2.81}, {"member": "W(110)", "note": "In DFT 1 of its 2 starts didn't stay whole, and the lowest of those became SiBr* + 2 Br*, so this minimum may be a high and short-lived one, whose energy is no guide to how strongly the face binds it.", "rev-vdW-DF2": -4.65, "r²SCAN+rVV10": -4.92, "optB88-vdW": -4.69, "RPBE": -3.31}, {"member": "ZrSi₂(021)", "rev-vdW-DF2": -3.58, "r²SCAN+rVV10": -3.73, "optB88-vdW": -3.69, "RPBE": -2.33}, {"member": "hexagonal MoSi₂(10-11)", "note": "It moves an atom of the slab by 1.1 Å, so it doesn't simply lie on the face as that was cut.", "rev-vdW-DF2": -3.18, "r²SCAN+rVV10": -3.32, "optB88-vdW": -3.29, "RPBE": -1.76}, {"member": "tetragonal MoSi₂(110)", "rev-vdW-DF2": -4.49, "r²SCAN+rVV10": -4.43, "optB88-vdW": -4.52, "RPBE": -3.0}, {"member": "tetragonal MoSi₂(112)", "rev-vdW-DF2": -3.58, "r²SCAN+rVV10": -3.73, "optB88-vdW": -3.74, "RPBE": -2.6}, {"member": "tetragonal WSi₂(112)", "rev-vdW-DF2": -3.61, "r²SCAN+rVV10": -3.78, "optB88-vdW": -3.76, "RPBE": -2.62}], "agreement": {"margin": 0.05, "all methods but RPBE": {"on_each_member's_sign": {"agree": 18, "disagree": 0}, "on_each_pair's_order": {"agree": 139, "disagree": 4, "too_close_to_tell": 10}}, "all methods": {"on_each_member's_sign": {"agree": 18, "disagree": 0}, "on_each_pair's_order": {"agree": 132, "disagree": 12, "too_close_to_tell": 9}}, "r²SCAN+rVV10 against rev-vdW-DF2": {"on_each_member's_sign": {"agree": 18, "disagree": 0}, "on_each_pair's_order": {"agree": 141, "disagree": 4, "too_close_to_tell": 8}, "mean_difference": -0.075, "mean_absolute_difference_as_percent_of_the_mean_size": 2.6, "mean_absolute_difference_in_changes_between_members_as_percent_of_their_mean_size": 18.3}, "optB88-vdW against rev-vdW-DF2": {"on_each_member's_sign": {"agree": 18, "disagree": 0}, "on_each_pair's_order": {"agree": 142, "disagree": 0, "too_close_to_tell": 11}, "mean_difference": -0.0956, "mean_absolute_difference_as_percent_of_the_mean_size": 2.4, "mean_absolute_difference_in_changes_between_members_as_percent_of_their_mean_size": 7.0}, "RPBE against rev-vdW-DF2": {"on_each_member's_sign": {"agree": 18, "disagree": 0}, "on_each_pair's_order": {"agree": 135, "disagree": 10, "too_close_to_tell": 8}, "mean_difference": 1.34, "mean_absolute_difference_as_percent_of_the_mean_size": 33.5, "mean_absolute_difference_in_changes_between_members_as_percent_of_their_mean_size": 32.5}}}]}